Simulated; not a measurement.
{"material": "amorphous In₆₀Al₄₀ oxide", "nominal_atomic_percent": {"Al": 16.0, "In": 24.0, "O": 60.0}, "how_its_cells_were_made": "The learned potential PET-MAD-S 1.6 cooled 6 melts of about 100 atoms (starting temperature 3200 to 3800 K) at 70 to 83 K/ps, with its pressure corrected to DFT's, to 45% of their starting temperature, and then to 300 K in a few ps. VASP, in r²SCAN+rVV10 without spin, then relaxed each glass's atoms and volume at 0 K. Springs kept the hot anions from pairing. So fast a quench leaves more disorder than a real glass has, and the composition may really crystallise or unmix.", "cell": "Number 6 of 6. One cell's values scatter about the glass's.", "atoms_in_the_cell": {"Al": 16, "In": 24, "O": 60}, "structure": {"method": "A learned potential's quench, last relaxed in r²SCAN+rVV10 by our DFT code.", "cubic_cell_side_angstrom": 10.679, "positions_angstrom": {"Al": [[6.3, 4.08, 10.49], [5.44, 0.56, 2.14], [0.67, 0.22, 6.04], [1.93, 8.27, 7.23], [9.43, 7.67, 6.76], [3.45, 8.74, 1.96], [2.36, 0.92, 1.75], [2.15, 8.17, 9.97], [8.81, 10.44, 8.04], [1.2, 5.39, 8.83], [4.81, 5.25, 7.96], [2.45, 3.52, 3.3], [5.78, 8.76, 3.9], [4.93, 7.36, 10.54], [10.0, 9.11, 0.35], [3.37, 5.21, 0.32]], "In": [[7.79, 7.28, 9.03], [9.0, 4.08, 8.89], [8.49, 3.58, 3.03], [5.24, 8.02, 6.59], [5.79, 10.14, 9.9], [1.54, 8.88, 4.17], [9.32, 2.51, 5.96], [6.9, 0.45, 5.1], [5.04, 3.0, 4.77], [7.66, 5.37, 5.96], [3.55, 2.48, 9.96], [3.54, 6.03, 4.78], [8.68, 5.9, 0.94], [3.85, 0.17, 7.31], [0.14, 5.79, 5.32], [5.92, 5.58, 2.76], [0.43, 3.28, 0.54], [8.41, 1.22, 0.03], [6.48, 2.13, 8.08], [1.2, 6.1, 2.2], [8.91, 8.22, 3.39], [10.17, 0.8, 3.01], [0.93, 0.39, 9.24], [2.2, 3.21, 6.58]], "O": [[0.58, 1.96, 5.88], [2.12, 6.64, 0.42], [7.66, 6.84, 2.48], [2.17, 9.92, 6.0], [9.05, 6.15, 7.64], [5.86, 1.44, 3.58], [4.98, 9.46, 2.5], [5.41, 1.6, 6.35], [9.26, 7.6, 10.6], [2.45, 4.33, 9.57], [1.69, 5.01, 4.16], [7.39, 0.4, 8.9], [8.63, 1.77, 4.1], [4.66, 6.36, 1.27], [8.4, 8.76, 7.64], [3.95, 4.66, 6.5], [5.23, 9.66, 5.34], [5.46, 7.07, 4.38], [7.94, 3.55, 7.17], [2.36, 9.45, 8.54], [10.61, 10.19, 4.58], [8.73, 7.11, 5.26], [7.13, 4.28, 1.55], [1.58, 7.1, 8.6], [6.17, 6.29, 7.27], [9.5, 2.17, 1.55], [9.53, 10.33, 9.84], [3.74, 8.68, 0.18], [6.68, 0.37, 0.93], [10.1, 4.8, 1.99], [8.29, 0.78, 6.6], [0.16, 7.33, 3.53], [4.16, 4.49, 3.44], [4.02, 1.24, 1.42], [2.86, 7.53, 3.18], [1.76, 1.52, 0.14], [4.3, 6.26, 9.34], [2.2, 4.26, 1.59], [10.52, 5.0, 9.95], [10.14, 2.3, 9.46], [1.37, 2.03, 2.73], [9.39, 4.38, 4.91], [0.88, 4.75, 7.14], [9.63, 9.69, 1.97], [2.24, 9.98, 2.44], [7.47, 2.88, 9.92], [7.39, 9.45, 3.93], [4.64, 3.9, 0.42], [6.41, 8.17, 10.26], [3.01, 2.59, 4.75], [7.45, 5.43, 9.94], [10.55, 10.47, 7.52], [6.73, 4.3, 4.41], [2.46, 1.67, 7.99], [4.8, 1.11, 9.12], [5.08, 9.35, 8.08], [0.45, 7.78, 6.28], [3.22, 7.45, 6.29], [1.02, 9.25, 0.05], [5.47, 3.86, 8.73]]}}, "density": {"method": "The volume that VASP's r²SCAN+rVV10 gave after the learned potential's quench.", "known_error": "It was 4% from the measured density (root mean square) in 45 oxide glasses and dense films.", "g_per_cm3": 5.65}, "thermal_conductivity": {"method": "Calculated by the harmonic theory of Allen and Feldman, in r²SCAN+rVV10 without spin, by our plane-wave PAW DFT code. That relaxed the cell's atoms again at its volume, to 0.003 eV/Å, and found its force constants by perturbation theory, at 500 eV and Γ. They were interpolated to 4×4×4 wavevectors, with the long-ranged forces of the Born charges. A mode's diffusivity sums its couplings to the others by the heat flux, and we gave that sum's delta function a Gaussian's standard deviation of 1.2 meV, which is four spacings of the lower half of the modes. The modes have Bose–Einstein statistics, and the structure is frozen at every temperature. Anharmonicity, the long free paths of sound waves, any electrons' heat and a film's interfaces are left out.", "known_error": "It usually reads low, and it failed its check on films. For about 55 bulk oxide glasses at room temperature, it gave a median 0.8 of the measured value, and 0.65 to 1.1 for eight in ten. About a quarter of those were measured as diffusivities, which we multiplied by our own heat capacities. For 19 oxide and nitride films the median was 0.8 too, but that range was 0.5 to 1.6, and it predicted the changes between one laboratory's films no better than assuming none. In–Zn and In–Ga–Zn oxides read 0.45 to 0.75, and no oxide of Hf or Zr could be checked. Other temperatures are nearly unchecked, and the cold values can be much lower still, as Si₃N₄'s was at 100 K.", "cautions": ["Some of these results are doubtful; see the notes after them."], "at_300_k_w_per_m_k": 0.822, "along_x_y_and_z_at_300_k_w_per_m_k": [0.794, 0.851, 0.821], "by_temperature_w_per_m_k": {"100 K": 0.419, "150 K": 0.573, "200 K": 0.686, "250 K": 0.765, "300 K": 0.822, "400 K": 0.893, "500 K": 0.932, "600 K": 0.956}, "notes_on_the_results": {"cautions": ["In this cell, the Bragg reflections are near or over our limit for a glass, so there may be some crystalline order."]}}, "dielectric_response": {"method": "Perturbation theory in r²SCAN+rVV10 by our DFT code, on a shifted 2×2×2 mesh, with the ions' part from the harmonic modes at Γ. One soft mode can dominate that part in a cell.", "known_error": "These weren't themselves checked against measurements. In 356 oxide cells both constants were a median 2% above those of a method in VASP, whose static constant erred by about 25% against measured oxides. That one was 1.6 to 1.8 times too high for five of nine films with much La or Zr, and only 0.4 to 0.6 of the four highest measured constants, those of Nb₂O₅, SrTa₂O₆, LaLuO₃ and a bismuth borate.", "electronic_dielectric_constant": 3.77, "static_dielectric_constant": 12.9, "mean_born_charges_e": {"Al": 2.82, "In": 3.22, "O": -2.04}}, "run_times": ["r²SCAN+rVV10 relaxation, perturbation theory with a field and Allen–Feldman sums in our DFT code (100 atoms): 611 s on 16 vCPUs (AMD EPYC)."]}